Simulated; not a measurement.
{"formula": "MgNiSn4", "space_group": "I4/mcm", "property": "orbital make-up of the electronic states", "method": {"name": "r²SCAN, with Löwdin's projections of the states", "program": "our DFT code", "known_error": "In our tests on 61 crystals, our DFT code and VASP agreed within 0.05 eV on a centre and 1 point on a share nine times in ten, but another choice of orbitals often changes a share by 10 to 60% of itself, and typically moves a centre by 0.1 eV, or by 0.3 for an early metal's d and 0.7 for a metal's p."}, "notes": ["Our DFT code projects the states on free atoms' orbitals, made orthogonal by Löwdin's method, and our own script averages over energy, so counts and shares are approximate.", "A shell's centre is the mean energy of the middle 80% of its filled states, over all its element's atoms, and its marks are the means around their 10% and 90% points. Its count includes its share of the bonds, so a formally empty shell has one too.", "Energies are from the Fermi level, and states are counted down to −12 eV, or −17 for Sn 5s and Sn 5p. A shell may have gaps between its marks, so its centre is a mean and needn't be a level. Weight in a distant band can pull a mark far out, and the centre too.", "Densities of states are of both spins, and are converged to about 5%, except beside narrow peaks and in dips. Those at the Fermi level are averaged over about 0.1 eV, so beside a steep edge they take in its tail.", "The rest of the states lies in shells that aren't named, such as most elements' outer s, or in no orbital, as between the atoms. Most metals' empty p shells aren't projected on, so their neighbours' counts and shares take in part of that weight.", "These states are calculated without spin–orbit coupling, which would split Sn 5p.", "The remaining notes are on the crystal's structure and ground state.", "r²SCAN puts grey tin, the reference for Sn, about 0.1 eV per atom too far below white tin, the metal (against the real difference in Mehl et al., arXiv:2010.07168). So a metal's formation energy can be about 0.1 eV too high for each Sn atom, as our fit to measured intermetallics also finds, with a wide scatter. That changes its energy above the hull only where elemental Sn is a competing phase."], "values": {"filled_shells": {"Ni 3d": {"electrons_per_atom": 8.9, "centre_eV": -2.12, "lower_mark_eV": -3.3, "upper_mark_eV": -1.1}, "Sn 5s": {"electrons_per_atom": 1.6, "centre_eV": -7.1, "lower_mark_eV": -10.4, "upper_mark_eV": -2.1}, "Sn 5p": {"electrons_per_atom": 2.7, "centre_eV": -3.52, "lower_mark_eV": -8.3, "upper_mark_eV": -0.9}}, "states_at_the_fermi_level_per_eV_per_atom": 0.36, "mean_states_per_eV_per_atom_in_ranges_from_the_fermi_level": {"−1.5 to 0 eV": 0.49, "−0.3 to 0 eV": 0.35, "0 to 0.3 eV": 0.42, "0 to 1.5 eV": 0.46}, "shares_at_the_fermi_level_percent": {"Sn 5p": 56, "Ni 3d": 19, "Sn 5s": 15, "the rest": 10}, "states_at_the_fermi_level_per_eV_per_atom_of_its_element": {"Ni 3d": 0.4, "Sn 5s": 0.08, "Sn 5p": 0.3}}, "structure": {"cell": {"a": 6.547, "c": 12.565}, "sites": [["Mg", "4c", 0, 0, 0], ["Ni", "4a", 0, 0, 0.25], ["Sn", "16l", 0.1627, 0.6627, 0.1456]], "relaxed_in": "r²SCAN", "starting_structure": "a calculated one from the Alexandria database"}, "ground_state": {"method": "r²SCAN", "program": "our DFT code", "energy_above_hull_meV_per_atom": 142, "magnetic_order": "none"}, "notes_on_the_results": {"notes": ["Within 1.5 eV of the Fermi level the density of states, per eV and atom and averaged over about 0.1 eV, is highest (0.82) at the lower end of that range. Within 1.5 eV of the Fermi level it is lowest (0.35) at −0.05 eV."]}, "run_times": {"this_property": ["Our DFT code, r²SCAN single point with density of states (12 atoms, 6×6×6 k-mesh, 12×12×12 k-mesh for the density of states): 27 s on 16 vCPUs (AMD EPYC)."]}}